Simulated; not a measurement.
{"formula": "BiTe2Br4", "space_group": "P-1", "property": "band gap", "method": {"name": "HSE06, without phonons or spin–orbit coupling, but for the values that name the coupling", "program": "dft", "known_error": "In our tests on 150 semiconductors to which it gave 1 to 4 eV, HSE06 missed the measured gap by 0.3 eV on average, and was up to about 1 eV too narrow in ionic ones."}, "notes": ["The change that spin–orbit coupling makes to the gap is from HSE06 made self-consistent with it.", "Coordinates of k are in the reciprocal axes of the conventional cell."], "structure": {"cell": {"a": 7.179, "b": 7.677, "c": 9.169, "alpha": 93.23, "beta": 102.15, "gamma": 93.12}, "sites": [["Bi", "2i", 0.2156, 0.4068, 0.3854], ["Te", "2i", 0.2676, 0.8679, 0.0112], ["Te", "2i", 0.3878, 0.0459, 0.7999], ["Br", "2i", 0.0556, 0.0654, 0.3215], ["Br", "2i", 0.1337, 0.4452, 0.7052], ["Br", "2i", 0.2966, 0.4149, 0.113], ["Br", "2i", 0.4288, 0.7533, 0.4629]], "relaxed_in": "r²SCAN+rVV10", "starting_structure": "a calculated one from the Materials Project"}, "values": {"band_gap_eV": 1.42, "gap_type": "direct", "valence_top_at": "zone-boundary point k = (0.5, 0, 0)", "conduction_bottom_at": "zone-boundary point k = (0.5, 0, 0)", "least_direct_gap_eV": 1.42, "band_gap_with_spin_orbit_eV": 1.42, "gap_type_with_spin_orbit": "indirect, but nearly direct", "least_direct_gap_with_spin_orbit_eV": 1.44}, "ground_state": {"method": "r²SCAN+rVV10", "program": "dft", "energy_above_hull_meV_per_atom": 18, "band_gap_eV": 1.1, "band_gap_with_spin_orbit_eV": 1.09, "magnetic_order": "none"}, "run_times": {"this_property": ["HSE06 single point with band energies (14 atoms, 36 k-points, bands at 8 k-points): 58 s on 32 vCPUs (AMD EPYC).", "HSE06 single point with band energies (14 atoms, 12 k-points, bands at 2 k-points): 25 s on 16 vCPUs (AMD EPYC).", "HSE06+SOC single point with band energies (14 atoms, 12 k-points, bands at 2 k-points): 2.1 min on 32 vCPUs (AMD EPYC).", "Together these used 1.7 vCPU-hours."]}}